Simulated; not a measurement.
{"formula": "Ti3SBr7", "space_group": "P3m1", "property": "Bader charges", "method": {"name": "r²SCAN+U+rVV10 (U = 1.4 eV on Ti), with Bader's analysis of the density", "program": "our DFT code", "known_error": "In our tests on over 100 crystals, our DFT code's and VASP's mean charges of an element differed by 0.01 e in the median, and by about 0.3 e at most, in perchlorates, where our DFT code's match a calculation with all the electrons."}, "notes": ["Sites are numbered by element in the order of the structure's list, and are given only where an element's atoms differ by 0.05 e or more.", "A Bader charge is not an oxidation state: in a salt it's usually smaller, and in an alloy it also counts how the atoms share the space.", "Our own script averages the atoms' charges, and gives any maximum of the density on a bond between two like atoms of a non-metal or metalloid to those atoms.", "The remaining notes are on the crystal's structure and ground state.", "In our tests on five chlorides and bromides, the gap in r²SCAN with a U was up to 1.5 eV too narrow.", "r²SCAN+U+rVV10 can choose the wrong magnetic order, or give one to a crystal that really has none.", "A U can give moments to a compound with one d electron that really has none, as it does the metal SrVO₃, and VO₂, whose ions really pair."], "structure": {"cell": {"a": 7.426, "c": 6.135}, "sites": [["Ti", "3d", 0.1591, 0.8409, 0], ["S", "1a", 0, 0, 0.209], ["Br", "1b", "1/3", "2/3", 0.7489], ["Br", "3d", 0.4969, 0.5031, 0.2322], ["Br", "3d", 0.8367, 0.1633, 0.7461]], "relaxed_in": "r²SCAN+U+rVV10 (U = 1.4 eV on Ti)", "starting_structure": "a calculated one, made by putting other elements into a structure from the Materials Project or the Crystallography Open Database and relaxing it with the learned potential PET-OMat"}, "values": {"mean_charges_e": {"Ti": 1.78, "S": -1.05, "Br": -0.61}, "charges_of_unlike_sites_e": {"Br1": -0.65, "Br2": -0.61, "Br3": -0.6}, "mean_basin_volumes_Å3": {"Ti": 10.3, "S": 29.1, "Br": 33.3}}, "ground_state": {"method": "r²SCAN+U+rVV10", "program": "our DFT code", "energy_above_hull_meV_per_atom": 15, "magnetic_order": "ferromagnetic", "kind_of_order_is_decided_in_this_method": false}, "run_times": {"this_property": ["Our DFT code, r²SCAN+U+rVV10 single point with Bader charges (22 atoms, 108 k-points, spin-polarised): 3.7 min on 16 vCPUs (Intel Xeon)."]}}